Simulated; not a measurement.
{"formula": "Ca2YNbO6", "space_group": "P2_1/c", "property": "relaxed structure and formation energy", "method": {"name": "r²SCAN", "program": "our DFT code", "known_error": "On oxides and halides in our tests, it missed measured formation enthalpies by 0.07 eV per atom and volumes by 1% on average. Its competing phases and elements may have used any of our builds. Put on one zero, their energies agreed within 0.13 meV per atom in nine of ten, but about one magnetic run in fifty ended in another state."}, "notes": ["A learned potential took the relaxation's first steps, and DFT finished it. No distortion of lower symmetry was looked for, except any that an order of spins or orbitals brings, so the crystal may be unstable against one.", "The hull is built from a list of measured and predicted phases of these elements, in the same method. Most of those were relaxed by a learned potential and then loosely by DFT, which in a few left the potential's cell as it was.", "In our tests the cohesive energies of 22 transition metals missed by 0.4 eV per atom on average, and a compound carries its elements' errors in proportion.", "A label such as O1 counts that element's sites, in the structure's order.", "The formation energy is relative to fcc Ca, hcp Y (ferromagnetic in r²SCAN, unlike the real metal; the moments lower that metal by about 40 meV per Y atom), bcc Nb and O₂ molecules.", "The relaxed crystal is itself among the listed phases, one from the Materials Project.", "In a wide-gap oxide of Ti, V, Nb, Ta, Mo or W, the gap in r²SCAN is typically 0 to 15% below the measured edge of absorption, by our tests."], "values": {"formation_energy_eV_per_atom": -3.391, "energy_above_hull_meV_per_atom": 10, "cohesive_energy_eV_per_atom": 6.57, "band_gap_eV": 3.97, "gap_is_direct": false, "least_direct_gap_eV": 4.06, "density_g_per_cm3": 4.55, "volume_Å3_per_atom": 13.07, "magnetic_order": "none", "dimensions_of_bonding": 3, "is_polar": false, "nearest_neighbours_Å": {"Nb–O": 1.99, "Y–O": 2.23, "Ca–O": 2.32}, "neighbours": {"Ca": "8 O at 2.32 to 2.94 Å [1 more O at 3.39 Å]", "Y": "6 O (2 at 2.23 and 4 at 2.25 Å) [YO₆ octahedron, angles 86 to 94°]", "Nb": "6 O (2 at 1.99, 2 at 2.00 and 2 at 2.01 Å) [NbO₆ octahedron]", "O1": "1 Nb at 2.00 Å, 1 Y at 2.25 Å and 2 Ca at 2.32 and 2.42 Å", "O2": "1 Nb at 1.99 Å, 1 Y at 2.23 Å and 3 Ca (1 at 2.34, 1 at 2.69 and 1 at 2.84 Å)", "O3": "1 Nb at 2.01 Å, 1 Y at 2.25 Å and 3 Ca (1 at 2.36, 1 at 2.61 and 1 at 2.94 Å)"}, "shortest_distances_of_other_pairs_Å": {"Ca–Y": 3.26, "Ca–Nb": 3.3, "Ca–Ca": 3.92}, "lowest_mixture_of_other_formulas": [{"formula": "Ca4Nb2O9", "space_group": "P2_1/c", "share_of_atoms": 0.75, "formation_energy_eV_per_atom": -3.243, "structure_is_from": "the Materials Project"}, {"formula": "Y2O3", "space_group": "Ia-3", "share_of_atoms": 0.25, "formation_energy_eV_per_atom": -3.871, "structure_is_from": "the Materials Project"}], "energy_above_that_mixture_meV_per_atom": 10}, "structure": {"cell": {"a": 5.582, "b": 5.817, "c": 9.787, "beta": 124.66}, "sites": [["Ca", "4e", 0.2618, 0.0546, 0.7465], ["Y", "2a", 0, 0, 0], ["Nb", "2d", 0.5, 0, 0.5], ["O", "4e", 0.1531, 0.0489, 0.2666], ["O", "4e", 0.2655, 0.6835, 0.0548], ["O", "4e", 0.3877, 0.2148, 0.0663]], "relaxed_in": "r²SCAN", "before_relaxation": {"source": "a calculated one from the Materials Project", "space_group": "P2_1/c", "cell": {"a": 5.655, "b": 5.87, "c": 9.894, "beta": 124.46}, "sites": [["Ca", "4e", 0.2652, 0.0543, 0.7507], ["Y", "2a", 0, 0, 0], ["Nb", "2d", 0.5, 0, 0.5], ["O", "4e", 0.1513, 0.0461, 0.2658], ["O", "4e", 0.2695, 0.6838, 0.0593], ["O", "4e", 0.3858, 0.2104, 0.0629]]}}, "notes_on_the_results": {"notes": ["Through its 8 O, Ca shares faces with 1 Y and 1 Nb, edges with 4 Ca, 2 Y and 2 Nb, and corners with 6 Ca, 1 Y and 1 Nb. Through its 6 O, Y shares faces with 2 Ca, edges with 4 Ca, and corners with 2 Ca and 6 Nb. Through its 6 O, Nb shares faces with 2 Ca, edges with 4 Ca, and corners with 2 Ca and 6 Y.", "An estimate puts this formula's other structure higher. It rests on a stored DFT result in VASP's r²SCAN, shifted by a fit to the scale of our DFT code's r²SCAN. Only the shift depends on a structure that a learned potential relaxed. The nearest is in space group Pc, and is estimated to lie about 10 meV per atom higher.", "No moments survive from a start with parallel spins.", "The band gap is indirect, from the zone-boundary point k = (0.5, 0, 0) to Γ. The least direct gap lies at Γ. Here k is in the reciprocal axes of the conventional cell."]}, "run_times": {"relaxation_and_ground_state": ["Our DFT code, r²SCAN single point, 2 runs (20 atoms): 17 s (36 k-points, spin-polarised) and 30 s (150 k-points) on 4 vCPUs (Intel Xeon).", "Our DFT code, r²SCAN relaxation (20 atoms, 36 k-points, 4 steps): 9 s on 16 vCPUs (AMD EPYC).", "Our DFT code, r²SCAN single point with band energies, 2 runs (20 atoms, 36 k-points): 11 s (bands at 35 k-points) and 22 s (bands at 97 k-points) on 4 vCPUs.", "Together these used 7.7 vCPU-minutes."]}}